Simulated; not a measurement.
{"formula": "Cs2PaPu2Se6", "space_group": "C2/m", "property": "relaxed structure and formation energy", "method": {"name": "r²SCAN+rVV10", "program": "dft", "known_error": "On compounds of Pa to Cm in our tests, with or without rVV10, it missed over 50 measured formation enthalpies by 0.07 to 0.08 eV per atom and 147 volumes by 2.2% on average."}, "notes": ["A learned potential took the relaxation's first steps, and DFT finished it. No distortion of lower symmetry was looked for, except any that an order of spins or orbitals brings, so the crystal may be unstable against one.", "The values with spin–orbit coupling rest on a further run, with no atom moved and the spins started along c. All the others leave it out. With Pa to Cm we haven't tested the coupling's effect on the formation energy against measurement, and it can differ much between functionals and between programs.", "The hull is built from a list of measured and predicted phases of these elements, in the same method. Most of those were relaxed by a learned potential and then loosely by DFT, which in a few left the potential's cell as it was.", "In our tests the cohesive energies of Th to Cm missed by up to 1 eV per atom.", "The density takes Pu's mass number as 244.", "A label such as Se1 counts that element's sites, in the structure's order.", "The formation energy is relative to bcc Cs, tetragonal Pa, distorted δ-Pu (not its usual form, antiferromagnetic in r²SCAN+rVV10, unlike the real metal) and trigonal Se.", "Our list of phases has no other structure of this formula, so none was compared.", "Few compounds of Pa have been made, so a missing competing phase is likelier than usual.", "A partly filled 5f shell has several states in r²SCAN, and a calculation can end in one that is up to 0.1 eV per atom above the lowest, with another gap and another ranking of the magnetic orders.", "The moments on protactinium and plutonium are the spins alone, without the orbital moment, which opposes the spin and is usually as large or larger. The real moments on protactinium and plutonium, and their order, may be quite different, or they may vanish. With five 5f electrons plutonium's real moment is about 1 μB at most, and with six it is zero, so a larger spin here doesn't mean a larger real moment.", "Protactinium and plutonium have no stable isotopes, so this crystal is radioactive.", "r²SCAN+rVV10 can choose the wrong magnetic order, or give one to a crystal that really has none."], "caution": "Some of these results are doubtful; see the notes after them.", "values": {"formation_energy_eV_per_atom": -1.782, "energy_above_hull_meV_per_atom": 10, "cohesive_energy_eV_per_atom": 4.69, "band_gap_eV": 0.2, "gap_is_direct": true, "least_direct_gap_eV": 0.2, "density_g_per_cm3": 6.08, "volume_Å3_per_atom": 36.19, "magnetic_order": "antiferromagnetic", "kind_of_order_is_decided_in_this_method": true, "net_moment_μB_per_formula_unit": 0.0, "formation_energy_with_spin_orbit_eV_per_atom": -1.766, "band_gap_with_spin_orbit_eV": 0.2, "dimensions_of_bonding": 3, "is_polar": false, "nearest_neighbours_Å": {"Pa–Se": 2.87, "Pu–Se": 2.93, "Cs–Se": 3.61}, "neighbours": {"Cs": "6 Se (2 at 3.61, 2 at 3.62 and 2 at 3.63 Å)", "Pa": "6 Se at 2.87 Å [PaSe₆ octahedron, angles 87 to 93°]", "Pu": "6 Se (4 at 2.93 and 2 at 2.94 Å) [PuSe₆ octahedron, angles 84 to 95°]", "Se1": "1 Pa at 2.87 Å, 2 Pu at 2.93 Å and 2 Cs at 3.61 Å", "Se2": "1 Pa at 2.87 Å, 2 Pu at 2.93 and 2.94 Å and 2 Cs at 3.62 and 3.63 Å"}, "lowest_mixture_of_other_formulas": [{"formula": "CsPuSe2", "space_group": "P6_3/mmc", "share_of_atoms": 0.455, "formation_energy_eV_per_atom": -1.832, "structure_is_from": "Alexandria"}, {"formula": "Cs2Pa2Se5", "space_group": "Cmce", "share_of_atoms": 0.204, "formation_energy_eV_per_atom": -1.666, "structure_is_from": "Alexandria"}, {"formula": "CsPa2Se5", "space_group": "I4/mcm", "share_of_atoms": 0.182, "formation_energy_eV_per_atom": -1.664, "structure_is_from": "Alexandria"}, {"formula": "Pu3Se4", "space_group": "I-43d", "share_of_atoms": 0.159, "formation_energy_eV_per_atom": -1.984, "structure_is_from": "the Materials Project"}], "energy_above_that_mixture_meV_per_atom": 10}, "structure": {"cell": {"a": 7.412, "b": 12.733, "c": 8.799, "beta": 106.48}, "sites": [["Cs", "4g", 0, 0.1688, 0], ["Pa", "2c", 0, 0, 0.5], ["Pu", "4h", 0, 0.3337, 0.5], ["Se", "4i", 0.2632, 0, 0.3154], ["Se", "8j", 0.2259, 0.1634, 0.6851]], "relaxed_in": "r²SCAN+rVV10", "before_relaxation": {"source": "a calculated one from the Alexandria database", "space_group": "C2/m", "cell": {"a": 7.38, "b": 12.739, "c": 8.91, "beta": 106.4}, "sites": [["Cs", "4g", 0, 0.1693, 0], ["Pa", "2c", 0, 0, 0.5], ["Pu", "4h", 0, 0.3336, 0.5], ["Se", "4i", 0.2597, 0, 0.3185], ["Se", "8j", 0.2231, 0.1613, 0.6817]]}}, "notes_on_the_results": {"notes": ["Through its 6 Se, Pa shares edges with 6 Pu. Through its 6 Se, Pu shares edges with 3 Pa and 3 Pu. That count leaves out Cs.", "Its gap is called direct or indirect in the zone of the magnetic cell, which is twice as large as the crystal's primitive cell and folds its bands. r²SCAN puts the filled 5f levels of protactinium and plutonium too high and the empty ones too low, so the real gap may be much wider than r²SCAN's.", "Spin–orbit coupling changes the gap by at most a third, and on average narrows the direct gaps by under a third of the least one, so the bands are taken not to be inverted by it. Its band edges weren't searched for again with spin–orbit coupling, so its gap with that may be too wide."]}, "run_times": {"relaxation_and_ground_state": ["The learned potential PET-OMat, first guess at the structure, which DFT may not use (11 atoms): 11 s on 4 vCPUs (AMD EPYC).", "r²SCAN+rVV10 single point, 6 runs (11 atoms, spin-polarised): from 1.8 min (30 k-points, light settings) to 4.1 min (24 k-points) on 4 vCPUs (Intel Xeon), summing to 17 min.", "r²SCAN+rVV10 single point, 14 runs (spin-polarised): from 35 s (22 atoms, 21 k-points, light settings) to 3.3 min (22 atoms, 18 k-points, light settings) on 16 vCPUs (Intel Xeon), summing to 25 min.", "r²SCAN+rVV10 relaxation, 5 runs (spin-polarised): from 4.5 min (11 atoms, 100 k-points, 2 steps) to 11 min (11 atoms, 48 k-points, 6 steps) on 16 vCPUs (Intel Xeon), summing to 41 min.", "r²SCAN+rVV10 single point with band energies, 3 runs (22 atoms, spin-polarised): from 2.3 min (18 k-points, bands at 10 k-points) to 7.1 min (54 k-points, bands at 89 k-points) on 16 vCPUs (Intel Xeon), summing to 14 min.", "r²SCAN+rVV10+SOC single point with band energies (22 atoms, 18 k-points, bands at 10 k-points): 38 min on 16 vCPUs (Intel Xeon).", "Together these used 33 vCPU-hours."]}}